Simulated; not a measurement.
{"material": "Hf0.5Zr0.5O2 with Y on 6.25% of the cation sites and compensating vacancies on 1.56% of the O sites, as a (001) film at -1% biaxial strain", "wanted": "its permittivity, stiffness and piezoelectric constants", "series": ["Hf0.5Zr0.5O2 with 2 X on cation sites and 1 anion vacancy, in a cell of 32 formula units, as a (001) film at -1% strain: the element X changes", "Hf0.5Zr0.5O2 with 2 Y on cation sites and 1 anion vacancy, in a cell of 32 formula units, as a (001) film: the strain changes", "Fluorite oxides with 2 Y on cation sites and 1 anion vacancy, in a cell of 32 formula units, as a (001) film at -1% strain: the host changes"], "method": "Plane-wave PAW DFT in our DFT code, at 0 K, in a neutral periodic cell of 32 formula units, Hf15Zr15Y2O63, with a smooth cutoff centred at 570 eV (510 in HSE06). Structures were searched with the learned potential PET-MAD, and relaxed on the forces of r²SCAN+rVV10. The cations are in one fixed quasi-random arrangement. Vacancies and guest anions are on the lowest sites that a search of each stress-free phase found. The search for the tetragonal phase leans against forms in which Hf and Zr lose their eighth bond, so such a form can lie lower. The film is a bulk cell with no surfaces, whose plane is held at this strain from the same composition's stress-free polar phase (positive is tensile). It can stretch and shear out of that plane. The other phases are clamped to that plane, each in the lowest of the orientations that fit it best. One that wasn't found may last in an orientation that fits less well. Values in r²SCAN, PBEsol and LDA are each relaxed again in that functional, on its own lattice. Gaps are between the last filled and the first empty level on four k-points that include Γ, after a search for lower electronic states, and HSE06's are on the r²SCAN+rVV10 structures. Optical permittivities and Born charges are by perturbation theory, on k-points that our DFT code refines. The ions' harmonic response, the stiffness and the Berry phases are by finite differences on the k-point (¼, ¼, ¼).", "definitions": "Permittivities are relative and at fixed strain, stiffnesses are at fixed field, and piezoelectric constants are the proper ones. All are those of one domain, with no part from moving walls, hopping defects or a change of phase. Axes 1, 2 and 3 are x, y and z, which lie along or near each cell's a, b and c. In the polar phase a is the long axis, and c points along the polarisation as counted from the fluorite structure. The tetragonal phase has a cell like the fluorite's, and its fourfold axis is that of its largest shift, which is usually a. d33f is along the normal of the film, with the plane across it clamped. A mean is a third of the trace. Stiffnesses are the slopes of the stress in the strained state, and C13 is that of σ3. The effective polar frequency is that at which one vibration with all the Born charges' strength would give the ions' part of the permittivity. The shifts are means along axis 3, for a field or a strain along it, and linearity is tested only there. Coordinations are Hoppe's effective ones.", "known_errors": ["Mean errors of r²SCAN+rVV10 against measurements at room temperature, with marks that were set beforehand: monoclinic and polar fluorites' static permittivity, 17% on 4 values (mark 25%); bulk yttria-stabilised zirconia's static permittivity, 21% on 4 values (mark 20%) and 44% on 1 change with doping, which misses; doped tetragonal and cubic films' static permittivity, 41% on 6 values (mark 25%), which misses; yttria-stabilised zirconia's optical permittivity, 9% on 1 value (mark 10%).", "For HfO2 and its alloys alone, the sizes were off by these amounts: static permittivity −31 to +145% (8 values).", "For ZrO2 and its alloys alone, the sizes were off by these amounts: static permittivity −11 to +27% (6 values); optical permittivity +9% (1 value).", "Laboratories differ by up to about half on these permittivities. Stiffnesses, piezoelectric constants, strained films and uncompensated vacancies weren't checked against measurements.", "Against denser k-meshes, in one or two doped cells, the semilocal permittivities, stiffnesses and e33 moved by 0.2% at most, and the shears' e by under 2%, but the one k-point splits tetragonal HfO2's two equal principal values by up to 6%.", "In 16 polar cells VASP, along our DFT code's patterns of shifts, differed on average by 2.9% in the ions' part of ε33, 3.7% in e33 and 0.6% in C33.", "In 3 doped hafnias, the standard deviation between two or three quasi-random arrangements was 0 to 2% in the monoclinic phase's mean static permittivity, 1 to 5% in the polar one's, 18 to 39% in the tetragonal one's and 7 to 43% in e33.", "In 5 doped zirconias, the standard deviation between two or three quasi-random arrangements was 0 to 1% in the monoclinic phase's mean static permittivity, 1 to 10% in the polar one's, 2 to 7% in the tetragonal one's and 3 to 32% in e33."], "phases": {"polar orthorhombic (Pca2₁)": {"mean_static_permittivity": {"r²SCAN+rVV10": 22.1, "r²SCAN": 22.7, "PBEsol": 23.3, "LDA": 22.2}, "static_permittivity_normal_to_the_film": {"r²SCAN+rVV10": 24.3, "r²SCAN": 24.8, "PBEsol": 25.1, "LDA": 24.1}, "static_permittivity_11_22_33": {"r²SCAN+rVV10": [19.2, 22.9, 24.3], "r²SCAN": [19.7, 23.6, 24.8], "PBEsol": [20.3, 24.6, 25.1], "LDA": [19.3, 23.4, 24.1]}, "mean_optical_permittivity": {"r²SCAN+rVV10": 4.82, "r²SCAN": 4.8, "PBEsol": 5.24, "LDA": 5.25}, "e33_C_per_m2": {"r²SCAN+rVV10": -1.16, "r²SCAN": -0.96, "PBEsol": -1.06, "LDA": -1.28}, "e31_C_per_m2": {"r²SCAN+rVV10": -0.88, "r²SCAN": -1.04, "PBEsol": -0.82, "LDA": -0.56}, "e32_C_per_m2": {"r²SCAN+rVV10": -1.59, "r²SCAN": -1.52, "PBEsol": -1.48, "LDA": -1.5}, "e15_C_per_m2": {"r²SCAN+rVV10": -0.08, "r²SCAN": -0.12, "PBEsol": -0.07, "LDA": 0.0}, "e24_C_per_m2": {"r²SCAN+rVV10": 0.72, "r²SCAN": 0.72, "PBEsol": 0.77, "LDA": 0.8}, "d33f_pm_per_V": {"r²SCAN+rVV10": -2.98, "r²SCAN": -2.45, "PBEsol": -2.8, "LDA": -3.26}, "C11_C22_C33_GPa": {"r²SCAN+rVV10": [409, 391, 397], "r²SCAN": [394, 392, 400], "PBEsol": [393, 378, 384], "LDA": [422, 396, 399]}, "C23_C13_C12_GPa": {"r²SCAN+rVV10": [137, 130, 175], "r²SCAN": [137, 123, 167], "PBEsol": [135, 129, 171], "LDA": [144, 145, 189]}, "C44_C55_C66_GPa": {"r²SCAN+rVV10": [89, 88, 127], "r²SCAN": [87, 83, 123], "PBEsol": [82, 82, 120], "LDA": [86, 89, 128]}, "gap_eV": {"r²SCAN+rVV10": 3.8, "r²SCAN": 3.88, "PBEsol": 3.4, "LDA": 3.36, "HSE06": 4.91}, "lattice_constants_A": {"r²SCAN+rVV10": [5.21, 5.004, 5.126], "r²SCAN": [5.225, 5.016, 5.139], "PBEsol": [5.201, 4.999, 5.119], "LDA": [5.155, 4.962, 5.079]}, "what_explains_them_in_r²SCAN+rVV10": {"angles_deg": [89.6, 90.0, 90.0], "volume_per_cation_site_A3": 33.41, "density_g_per_cm3": 8.126, "by_element": {"Y": {"coordination": 6.4, "bond_A": 2.248, "bader_charge_e": 2.23, "mean_born_charge_e": 3.98, "shift_against_O_pm_per_MV_per_cm": 1.04, "shift_against_O_pm_per_percent_of_strain": -1.59}, "Hf": {"coordination": 6.7, "bond_A": 2.124, "bader_charge_e": 2.72, "mean_born_charge_e": 5.21, "shift_against_O_pm_per_MV_per_cm": 0.78, "shift_against_O_pm_per_percent_of_strain": -0.92}, "Zr": {"coordination": 6.6, "bond_A": 2.134, "bader_charge_e": 2.68, "mean_born_charge_e": 5.3, "shift_against_O_pm_per_MV_per_cm": 0.81, "shift_against_O_pm_per_percent_of_strain": -0.9}, "O": {"coordination": 3.4, "bond_A": 2.132, "bader_charge_e": -1.36, "mean_born_charge_e": -2.63}}, "mean_stress_in_the_plane_GPa": -4.7, "anions'_mean_polar_shift_A": 0.278, "vacancies'_and_guest_anions'_sites": [{"what": "anion vacancy", "bonded_sites": ["Hf", "Y", "Zr"], "nearest_dopant_A": 2.0}], "effective_polar_frequency_per_cm": 312, "ions'_part_of_the_permittivity_33": {"linear": 19.5, "between fields of ±1 MV/cm": 19.5}, "with_the_ions_clamped": {"e33_C_per_m2": 0.62, "C33_GPa": 440}, "ions'_part_of_e33_C_per_m2": {"linear": -1.78, "between strains of ±0.5%": -1.78}}}, "tetragonal (P4₂/nmc)": {"orientation": "It has its fourfold axis in the film's plane.", "mean_static_permittivity": {"r²SCAN+rVV10": 43.2, "r²SCAN": 57.6, "PBEsol": 46.5, "LDA": 38.3}, "static_permittivity_normal_to_the_film": {"r²SCAN+rVV10": 56.3, "r²SCAN": 82.0, "PBEsol": 60.3, "LDA": 47.3}, "static_permittivity's_principal_values": {"r²SCAN+rVV10": [20.0, 51.0, 58.7], "r²SCAN": [20.1, 59.5, 93.1], "PBEsol": [21.4, 54.9, 63.2], "LDA": [21.6, 44.7, 48.7]}, "mean_optical_permittivity": {"r²SCAN+rVV10": 4.87, "r²SCAN": 4.84, "PBEsol": 5.3, "LDA": 5.32}, "gap_eV": {"r²SCAN+rVV10": 4.64, "r²SCAN": 4.68, "PBEsol": 4.12, "LDA": 4.09, "HSE06": 5.78}, "lattice_constants_A": {"r²SCAN+rVV10": [5.21, 5.004, 5.103], "r²SCAN": [5.225, 5.016, 5.118], "PBEsol": [5.201, 4.999, 5.094], "LDA": [5.155, 4.962, 5.049]}, "share_of_Hf_and_Zr_with_eight_bonds_of_those_that_vacancies_allow": {"r²SCAN+rVV10": 0.95, "r²SCAN": 0.95, "PBEsol": 0.95, "LDA": 0.99}, "what_explains_them_in_r²SCAN+rVV10": {"angles_deg": [90.4, 89.7, 90.0], "volume_per_cation_site_A3": 33.26, "density_g_per_cm3": 8.163, "by_element": {"Y": {"coordination": 7.7, "bond_A": 2.308, "bader_charge_e": 2.26, "mean_born_charge_e": 3.98, "shift_against_O_pm_per_MV_per_cm": 1.72}, "Hf": {"coordination": 6.5, "bond_A": 2.13, "bader_charge_e": 2.73, "mean_born_charge_e": 5.27, "shift_against_O_pm_per_MV_per_cm": 2.14}, "Zr": {"coordination": 6.8, "bond_A": 2.154, "bader_charge_e": 2.7, "mean_born_charge_e": 5.38, "shift_against_O_pm_per_MV_per_cm": 2.02}, "O": {"coordination": 3.4, "bond_A": 2.151, "bader_charge_e": -1.36, "mean_born_charge_e": -2.66}}, "mean_stress_in_the_plane_GPa": -2.3, "anions'_mean_tetragonal_shift_along_a_b_c_A": [0.23, 0.01, 0.05], "vacancies'_and_guest_anions'_sites": [{"what": "anion vacancy", "bonded_sites": ["Hf", "Hf", "Zr", "Zr"], "nearest_dopant_A": 4.1}], "effective_polar_frequency_per_cm": 210, "ions'_part_of_the_permittivity_33": {"linear": 51.3, "between fields of ±1 MV/cm": 51.9}}}, "monoclinic (P2₁/c)": {"orientation": "It has its long axis (when stress-free) along the film's normal and its twofold axis in the film's plane.", "mean_static_permittivity": {"r²SCAN+rVV10": 17.6, "PBEsol": 18.4, "LDA": 17.5}, "static_permittivity_normal_to_the_film": {"r²SCAN+rVV10": 15.3, "r²SCAN": 15.7, "PBEsol": 16.0, "LDA": 15.1}, "static_permittivity's_principal_values": {"r²SCAN+rVV10": [15.0, 18.6, 19.2], "r²SCAN": [15.3, 19.0, 19.5], "PBEsol": [15.7, 19.5, 20.2], "LDA": [14.9, 18.4, 19.3]}, "mean_optical_permittivity": {"r²SCAN+rVV10": 4.67, "r²SCAN": 4.64, "PBEsol": 5.06, "LDA": 5.07}, "gap_eV": {"r²SCAN+rVV10": 4.17, "r²SCAN": 4.24, "PBEsol": 3.73, "LDA": 3.67, "HSE06": 5.29}, "lattice_constants_A": {"r²SCAN+rVV10": [5.21, 5.004, 5.338], "r²SCAN": [5.225, 5.016, 5.367], "PBEsol": [5.201, 4.999, 5.347], "LDA": [5.155, 4.962, 5.295]}, "what_explains_them_in_r²SCAN+rVV10": {"angles_deg": [98.2, 90.1, 90.0], "volume_per_cation_site_A3": 34.44, "density_g_per_cm3": 7.883, "by_element": {"Y": {"coordination": 6.8, "bond_A": 2.253, "bader_charge_e": 2.24, "mean_born_charge_e": 3.92, "shift_against_O_pm_per_MV_per_cm": 0.43}, "Hf": {"coordination": 6.6, "bond_A": 2.113, "bader_charge_e": 2.71, "mean_born_charge_e": 5.14, "shift_against_O_pm_per_MV_per_cm": 0.42}, "Zr": {"coordination": 6.6, "bond_A": 2.127, "bader_charge_e": 2.67, "mean_born_charge_e": 5.23, "shift_against_O_pm_per_MV_per_cm": 0.44}, "O": {"coordination": 3.4, "bond_A": 2.126, "bader_charge_e": -1.35, "mean_born_charge_e": -2.59}}, "mean_stress_in_the_plane_GPa": -5.5, "vacancies'_and_guest_anions'_sites": [{"what": "anion vacancy", "bonded_sites": ["Hf", "Hf", "Zr"], "nearest_dopant_A": 3.5}], "effective_polar_frequency_per_cm": 356, "ions'_part_of_the_permittivity_33": {"linear": 10.8, "between fields of ±1 MV/cm": 10.8}}}}, "changes": {"from": "Hf0.5Zr0.5O2 with Y on 6.25% of the cation sites and compensating vacancies on 1.56% of the O sites, as a (001) film at 0% biaxial strain", "the polar phase's static permittivity normal to the film": {"r²SCAN+rVV10": -0.3, "r²SCAN": -0.5, "PBEsol": -0.4, "LDA": -0.1, "methods_agree_on_the_sign": "too close to tell"}, "the polar phase's e33, in C/m²": {"r²SCAN+rVV10": 0.26, "r²SCAN": 0.29, "PBEsol": 0.26, "LDA": 0.23, "methods_agree_on_the_sign": "yes"}, "the polar phase's d33 with its plane clamped, in pm/V": {"r²SCAN+rVV10": 0.79, "r²SCAN": 0.84, "PBEsol": 0.82, "LDA": 0.76, "methods_agree_on_the_sign": "yes"}, "the tetragonal phase's static permittivity normal to the film, with its fourfold axis in the film's plane": {"methods_agree_on_the_sign": "yes", "note": "In at least one method the other case's tetragonal cell is far from its pure phase."}, "the monoclinic phase's static permittivity normal to the film, with its long axis (when stress-free) along the film's normal and its twofold axis in the film's plane": {"r²SCAN+rVV10": -0.2, "r²SCAN": -0.3, "PBEsol": -0.2, "LDA": -0.2, "methods_agree_on_the_sign": "too close to tell"}}, "r²SCAN+rVV10_structure_of_the_polar_phase": {"cell_A": [[10.419, 0.0, 0.0], [0.0, 10.009, 0.0], [0.005, 0.065, 10.251]], "fractional_positions": {"Y": "0.9880 0.9952 0.9964; 0.7644 0.4873 0.7413", "Hf": "0.9841 0.9895 0.5017; 0.0192 0.7594 0.2504; 0.9849 0.4895 0.4965; 0.0154 0.2591 0.7498; 0.7351 0.7591 0.4975; 0.7341 0.2559 0.4984; 0.4985 0.7636 0.7407; 0.5147 0.7592 0.2486; 0.4859 0.4897 0.0035; 0.4865 0.4876 0.5034; 0.5165 0.2569 0.7521; 0.2663 0.9906 0.2481; 0.2344 0.7578 0.0003; 0.2321 0.7583 0.4978; 0.2330 0.2620 0.0038", "Zr": "0.0172 0.7560 0.7497; 0.9849 0.4905 0.9999; 0.0179 0.2595 0.2505; 0.7644 0.9871 0.7465; 0.7682 0.9935 0.2550; 0.7402 0.7672 0.0178; 0.7664 0.4914 0.2515; 0.7350 0.2591 0.0024; 0.4841 0.9920 0.9967; 0.4838 0.9934 0.4971; 0.5155 0.2593 0.2506; 0.2595 0.9929 0.7499; 0.2680 0.4882 0.7508; 0.2680 0.4921 0.2521; 0.2336 0.2575 0.5003", "O": "0.8592 0.8471 0.8726; 0.8810 0.8489 0.6238; 0.8710 0.8526 0.3778; 0.8793 0.8505 0.1337; 0.9306 0.5937 0.8229; 0.8226 0.5899 0.5525; 0.9384 0.5866 0.3123; 0.8119 0.5867 0.0613; 0.8739 0.3435 0.8767; 0.8838 0.3499 0.6207; 0.8672 0.3539 0.3753; 0.8828 0.3583 0.1269; 0.9307 0.0854 0.7987; 0.8120 0.0819 0.5611; 0.9362 0.0891 0.3226; 0.8116 0.0935 0.0789; 0.6160 0.8597 0.8721; 0.6274 0.8893 0.6238; 0.6164 0.8916 0.3753; 0.6309 0.9005 0.1270; 0.5832 0.6453 0.5946; 0.6851 0.6635 0.3182; 0.5706 0.6583 0.0720; 0.6151 0.3917 0.8774; 0.6275 0.3818 0.6199; 0.6189 0.3964 0.3755; 0.6320 0.3949 0.1265; 0.6778 0.1491 0.8270; 0.5669 0.1543 0.5737; 0.6818 0.1605 0.3229; 0.5619 0.1612 0.0696; 0.3630 0.8544 0.8714; 0.3773 0.8554 0.6191; 0.3661 0.8530 0.3710; 0.3855 0.8542 0.1212; 0.4496 0.5901 0.8245; 0.3266 0.5950 0.5748; 0.4374 0.5917 0.3263; 0.3208 0.5911 0.0714; 0.3691 0.3538 0.8757; 0.3835 0.3531 0.6261; 0.3704 0.3560 0.3776; 0.3817 0.3545 0.1260; 0.4332 0.0846 0.8151; 0.3153 0.0890 0.5688; 0.4342 0.0881 0.3177; 0.3165 0.0878 0.0669; 0.1207 0.8860 0.8692; 0.1314 0.8937 0.6211; 0.1180 0.8960 0.3750; 0.1395 0.8887 0.1285; 0.1885 0.6547 0.8215; 0.0715 0.6557 0.5694; 0.1852 0.6600 0.3220; 0.0656 0.6623 0.0687; 0.1196 0.3943 0.8754; 0.1333 0.3948 0.6261; 0.1196 0.3952 0.3755; 0.1353 0.4023 0.1261; 0.1796 0.1579 0.8268; 0.0665 0.1591 0.5696; 0.1873 0.1600 0.3196; 0.0713 0.1718 0.0766"}}, "run_times": ["one phase's search with PET-MAD, and its r²SCAN+rVV10 relaxations in our DFT code, 3 runs (95 atoms): 742 to 1,183 s each on 4 vCPUs (AMD EPYC).", "one phase's search with PET-MAD, and its r²SCAN+rVV10 relaxations in our DFT code, 3 runs (95 atoms): 990 to 1,375 s each on 8 vCPUs (AMD EPYC).", "one phase's r²SCAN+rVV10 relaxations in our DFT code as a clamped film, with starts and steps from PET-MAD, 3 runs (95 atoms): 97 to 546 s each on 8 vCPUs (AMD EPYC, Intel Xeon).", "r²SCAN+rVV10 relaxations and responses to fields and strains, for 3 phases, in our DFT code (95 atoms): 2,900 s on 16 vCPUs (AMD EPYC).", "the phases relaxed again in r²SCAN, in our DFT code, with steps from PET-MAD (95 atoms): 185 s on 8 vCPUs (AMD EPYC).", "r²SCAN relaxations and responses to fields and strains, for 3 phases, in our DFT code (95 atoms): 1,302 s on 16 vCPUs (AMD EPYC).", "the phases relaxed again in PBEsol, in our DFT code, with steps from PET-MAD (95 atoms): 106 s on 8 vCPUs (AMD EPYC).", "PBEsol relaxations and responses to fields and strains, for 3 phases, in our DFT code (95 atoms): 2,089 s on 16 vCPUs (Intel Xeon).", "the phases relaxed again in LDA, in our DFT code, with steps from PET-MAD (95 atoms): 172 s on 8 vCPUs (AMD EPYC).", "LDA relaxations and responses to fields and strains, for 3 phases, in our DFT code (95 atoms): 1,169 s on 16 vCPUs (AMD EPYC).", "HSE06 single points in our DFT code, with a search for lower electronic states (95 atoms): 1,008 s on 16 vCPUs (AMD EPYC)."]}